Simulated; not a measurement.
{"formula": "Y6GeAs5", "space_group": "C2/m", "property": "orbital make-up of the electronic states", "method": {"name": "r²SCAN, with Löwdin's projections of the states", "program": "our DFT code", "known_error": "In our tests on 61 crystals, our DFT code and VASP agreed within 0.05 eV on a centre and 1 point on a share nine times in ten, but another choice of orbitals often changes a share by 10 to 60% of itself, and typically moves a centre by 0.1 eV, or by 0.3 for an early metal's d and 0.7 for a metal's p."}, "notes": ["Our DFT code projects the states on free atoms' orbitals, made orthogonal by Löwdin's method, and our own script averages over energy, so counts and shares are approximate.", "A shell's centre is the mean energy of the middle 80% of its filled states, over all its element's atoms, and its marks are the means around their 10% and 90% points. Its count includes its share of the bonds, so a formally empty shell has one too.", "Energies are from the Fermi level, and states are counted down to −17 eV. A shell may have gaps between its marks, so its centre is a mean and needn't be a level. Weight in a distant band can pull a mark far out, and the centre too.", "Densities of states are of both spins, and are converged to about 5%, except beside narrow peaks and in dips. Those at the Fermi level are averaged over about 0.1 eV, so beside a steep edge they take in its tail.", "The rest of the states lies in shells that aren't named, such as most elements' outer s, or in no orbital, as between the atoms. Most metals' empty p shells aren't projected on, so their neighbours' counts and shares take in part of that weight.", "The d shell of Y is wide enough to take in part of the neighbours' states, so its weight in the filled states and at the Fermi level can be too high."], "structure": {"cell": {"a": 7.145, "b": 12.394, "c": 7.131, "beta": 109.6}, "sites": [["Y", "4i", 0.2512, 0, 0.7494], ["Y", "8j", 0.2494, 0.3325, 0.7503], ["Ge", "2a", 0, 0, 0], ["As", "2d", 0, 0.5, 0.5], ["As", "4g", 0, 0.3336, 0], ["As", "4h", 0, 0.1671, 0.5]], "relaxed_in": "r²SCAN", "starting_structure": "a calculated one from the Alexandria database"}, "values": {"filled_shells": {"Y 4d": {"electrons_per_atom": 1.9, "centre_eV": null, "lower_mark_eV": null, "upper_mark_eV": -0.5}, "Ge 4s": {"electrons_per_atom": 1.4, "centre_eV": -7.46, "lower_mark_eV": -7.5, "upper_mark_eV": -6.4}, "Ge 4p": {"electrons_per_atom": 3.2, "centre_eV": -0.89, "lower_mark_eV": -2.8, "upper_mark_eV": -0.2}, "As 4s": {"electrons_per_atom": 1.5, "centre_eV": -10.04, "lower_mark_eV": -10.5, "upper_mark_eV": -9.5}, "As 4p": {"electrons_per_atom": 3.9, "centre_eV": -1.95, "lower_mark_eV": -3.2, "upper_mark_eV": -0.9}}, "states_at_the_fermi_level_per_eV_per_atom": 0.32, "mean_states_per_eV_per_atom_in_ranges_from_the_fermi_level": {"−1.5 to 0 eV": 0.73, "−0.3 to 0 eV": 0.57, "0 to 0.3 eV": 0.18, "0 to 1.5 eV": 0.14}, "shares_at_the_fermi_level_percent": {"As 4p": 33, "Ge 4p": 32, "Y 4d": 32, "the rest": 2}, "states_at_the_fermi_level_per_eV_per_atom_of_its_element": {"Y 4d": 0.2, "Ge 4s": 0.002, "Ge 4p": 1.23, "As 4s": 0.002, "As 4p": 0.25}}, "ground_state": {"method": "r²SCAN", "program": "our DFT code", "energy_above_hull_meV_per_atom": 49, "magnetic_order": "none"}, "notes_on_the_results": {"notes": ["Part of Y 4d lies far down, among the s bands, which pull its lower mark down to −8.2 eV, and can pull its centre too, which comes out at −2.22 eV, so neither is given as a value.", "Within 1.5 eV of the Fermi level the density of states, per eV and atom and averaged over about 0.1 eV, is highest (1.51) at the lower end of that range. Within 1.5 eV of the Fermi level it is lowest (0.099) at +0.55 eV."]}, "run_times": {"this_property": ["Our DFT code, r²SCAN single point with density of states (12 atoms, 6×6×6 k-mesh, 1,210-point k-mesh for the density of states): 83 s on 16 vCPUs (AMD EPYC)."]}}